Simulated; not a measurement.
{"formula": "AgZnAsS3", "space_group": "Cc", "property": "Seebeck coefficient against doping and temperature", "of": {"carriers": "holes"}, "method": {"name": "Boltzmann equation at a constant relaxation time, on r²SCAN's bands with spin–orbit coupling", "program": "The DFT code and BoltzTraP2 26.3.1", "known_error": "In our only tests with gaps over 1 eV in r²SCAN, on three oxides and TiCoSb, whose gaps reach 2.2 eV, it fell short of all 14 measured coefficients, typically by a third."}, "notes": ["BoltzTraP2 interpolated the bands from 308 k-points that symmetry leaves distinct, and misses further points near the edges by about 2 meV.", "Each mass is that of one parabolic band with as many holes and the same conductivity or Seebeck coefficient.", "The values without an axis are for grains of all orientations side by side. In so low a symmetry the axes are the conductivity's principal ones, which are found anew at each doping and temperature.", "While one sign of carrier conducts, the coefficient depends on how the relaxation time changes with energy, and not on its length. The second set of values has scattering in proportion to the density of states, which in doped crystals missed measurements by more, nearly always falling short, and sometimes had the wrong sign.", "The highest power factor is sought among the dopings of 10¹⁷ to 10²¹ per cm³ that give the coefficient the carriers' own sign, and leave the Fermi level within 0.5 eV of the gap.", "Doping only moves the Fermi level in the static crystal's bands, which is crude at 10²¹ per cm³. Phonon drag and polarons are left out, and whether the crystal can be so doped or so heated isn't calculated.", "The remaining notes are on the crystal's structure and ground state.", "r²SCAN puts Cu's and Ag's filled d levels too high, so such a compound's gap is typically 0.6 to 1.1 eV too narrow, and can close."], "values": {"net_doping_per_cm3": [1e+18, 1e+19, 1e+20, 1e+21], "seebeck_coefficient_microvolt_per_K": {"300 K": [608, 411, 222, 84], "600 K": [710, 512, 316, 136], "900 K": [763, 564, 367, 176]}, "seebeck_coefficient_with_scattering_by_density_of_states_microvolt_per_K": {"300 K": [531, 335, 153, 6], "600 K": [632, 434, 238, 61], "900 K": [693, 495, 298, 110]}, "seebeck_coefficient_by_axis_microvolt_per_K": {"best conducting": {"300 K": [605, 408, 218, 75], "600 K": [700, 502, 305, 123], "900 K": [748, 550, 352, 160]}, "second": {"300 K": [621, 424, 238, 101], "600 K": [728, 530, 334, 151], "900 K": [778, 580, 382, 190]}, "third": {"300 K": [604, 406, 220, 94], "600 K": [720, 522, 328, 154], "900 K": [783, 585, 388, 201]}}, "conductivity_over_relaxation_time_1e18_per_ohm_m_s": {"300 K": [0.022, 0.22, 2.1, 17], "600 K": [0.015, 0.15, 1.5, 12], "900 K": [0.011, 0.1, 1.0, 8.7]}, "conductivity_over_relaxation_time_by_axis_1e18_per_ohm_m_s": {"best conducting": {"300 K": [0.04, 0.4, 3.9, 29], "600 K": [0.027, 0.27, 2.6, 20], "900 K": [0.017, 0.17, 1.7, 14]}, "second": {"300 K": [0.013, 0.13, 1.3, 12], "600 K": [0.01, 0.1, 1.0, 8.7], "900 K": [0.0076, 0.076, 0.75, 6.6]}, "third": {"300 K": [0.013, 0.13, 1.2, 9.5], "600 K": [0.0091, 0.09, 0.88, 7.3], "900 K": [0.0067, 0.067, 0.66, 5.8]}}, "fermi_level_below_the_valence_band_top_eV": {"300 K": [-0.11, -0.05, 0.02, 0.12], "600 K": [-0.3, -0.18, -0.06, 0.08], "900 K": [-0.52, -0.34, -0.16, 0.03]}, "conductivity_mass_in_electron_masses": {"300 K": [1.3, 1.3, 1.3, 1.7], "600 K": [1.8, 1.8, 1.9, 2.4], "900 K": [2.7, 2.7, 2.7, 3.2]}, "seebeck_mass_in_electron_masses": {"300 K": [2.4, 2.4, 2.5, 3.0], "600 K": [2.7, 2.7, 2.7, 2.7], "900 K": [2.7, 2.7, 2.7, 2.6]}, "highest_power_factor_over_relaxation_time_1e10_W_per_m_K2_s": {"300 K": 13, "600 K": 24, "900 K": 27}, "doping_at_that_power_factor_per_cm3": {"300 K": 4e+20, "600 K": 6e+20, "900 K": 9e+20}, "seebeck_coefficient_at_that_power_factor_microvolt_per_K": {"300 K": 124, "600 K": 176, "900 K": 188}, "gap_of_these_bands_eV": 2.29}, "structure": {"cell": {"a": 6.578, "b": 11.089, "c": 7.619, "beta": 115.04}, "sites": [["Ag", "4a", 0, 0.0425, 0], ["Zn", "4a", 0.0293, 0.2865, 0.5298], ["As", "4a", 0.4974, 0.1364, 0.5012], ["S", "4a", 0.379, 0.3708, 0.1547], ["S", "4a", 0.423, 0.2706, 0.7038], ["S", "4a", 0.4261, 0.0338, 0.1248]], "relaxed_in": "r²SCAN", "starting_structure": "a calculated one from the Alexandria database"}, "ground_state": {"method": "r²SCAN", "program": "dft", "energy_above_hull_meV_per_atom": 35, "magnetic_order": "none"}, "notes_on_the_results": {"notes": ["The bands have a gap of 2.29 eV, against a gap of 2.31 eV without spin–orbit coupling.", "Within 0.3 eV of their top, the valence bands have maxima at a point near k = (0.11, 1, 0.23) (2 valleys), at the zone-boundary point k = (0, 0, 0.5) (one valley, 0.10 eV lower), at the zone-boundary point k = (0, 0, 0.5) (one valley, 0.12 eV lower) and at a point near k = (0.61, 0, −0.52) (2 valleys, 0.28 eV lower). Here k is in the reciprocal axes of the conventional cell. Valleys with a barrier of under 15 meV between them count as one."]}, "run_times": {"this_property": ["r²SCAN+SOC single point with band energies, 3 runs (12 atoms, 36 k-points): from 21 s (bands at 58 k-points) to 2.0 min (bands at 235 k-points) on 16 vCPUs, summing to 3.0 min.", "BoltzTraP2, band interpolation and Boltzmann transport (12 atoms, 22 bands, 308 irreducible k-points): 9 s on 4 vCPUs (AMD EPYC).", "BoltzTraP2, band interpolation and search for valleys (12 atoms, 22 bands, 308 irreducible k-points): 4 s on 4 vCPUs (AMD EPYC).", "Together these used 50 vCPU-minutes."]}}